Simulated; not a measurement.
{"formula": "Fe2Rh3Pd3", "space_group": "Pmmm", "property": "Bader charges", "method": {"name": "r²SCAN, with Bader's analysis of the density", "program": "our DFT code", "known_error": "In our tests on over 100 crystals, our DFT code's and VASP's mean charges of an element differed by 0.01 e in the median, and by about 0.3 e at most, in perchlorates, where our DFT code's match a calculation with all the electrons."}, "notes": ["A Bader charge is not an oxidation state: in a salt it's usually smaller, and in an alloy it also counts how the atoms share the space.", "Our own script averages the atoms' charges, and gives any maximum of the density on a bond between two like atoms of a non-metal or metalloid to those atoms.", "Electrons between the atoms, as in an electride, count as an atom's unless the density has a maximum there.", "The remaining notes are on the crystal's structure and ground state.", "r²SCAN puts the magnetic metals Cr, Fe and Co too low in energy beside many of their compounds, so one that has been made can seem unstable, most of all where that element is among its competing phases.", "r²SCAN can give a metal moments that are too large, or that the real one lacks, and can choose the wrong order."], "caution": "The crystal's structure or ground state is in some doubt; see the notes after the results.", "structure": {"cell": {"a": 3.814, "b": 3.861, "c": 7.574}, "sites": [["Fe", "2q", 0, 0, 0.2465], ["Rh", "1b", 0.5, 0, 0], ["Rh", "1d", 0.5, 0, 0.5], ["Rh", "1e", 0, 0.5, 0], ["Pd", "1g", 0, 0.5, 0.5], ["Pd", "2t", 0.5, 0.5, 0.2497]], "relaxed_in": "r²SCAN", "starting_structure": "a calculated one from the Alexandria database"}, "values": {"mean_charges_e": {"Fe": 0.8, "Rh": -0.24, "Pd": -0.29}, "mean_basin_volumes_Å3": {"Fe": 10.3, "Rh": 15.2, "Pd": 15.0}}, "ground_state": {"method": "r²SCAN", "program": "our DFT code", "energy_above_hull_meV_per_atom": 59, "magnetic_order": "ferromagnetic"}, "notes_on_the_results": {"notes": ["The remaining notes are on the crystal's structure and ground state.", "The ground state leaves out spin–orbit coupling, which is strong on Rh, and can change or remove the moments, and with them the order and any gap."]}, "run_times": {"this_property": ["Our DFT code, r²SCAN single point with Bader charges (8 atoms, 800 k-points, spin-polarised): 37 s on 16 vCPUs (AMD EPYC)."]}}